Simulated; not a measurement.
{"formula": "CsZn2(BO3)Cl2", "space_group": "R32", "property": "large polarons", "method": {"name": "r²SCAN, by Fröhlich's model and Feynman's solution of it, from the band masses, the Born charges and the vibrations at Γ", "program": "dft", "known_error": "In our tests on six simple semiconductors and halides, the electrons' coupling lay within 20% of the value that follows from measurements in five (listed by Devreese, arXiv:cond-mat/0004497) and was half of it in CuCl (whose measured phonon we took from memory), and holes, edges of d or f bands and compounds of Pb, Bi or Po weren't tested."}, "notes": ["Masses are in electron masses, at the polar phonons' energy from each band edge, and α is the Fröhlich coupling. The model leaves out short-range forces, which can trap a carrier whatever its α.", "Here k is in the reciprocal vectors of the cell that is given.", "The remaining notes are on the crystal's structure and ground state.", "The gap in r²SCAN is typically 20 to 30% too narrow, by our tests."], "caution": "Some of these results are doubtful; see the notes after them.", "structure": {"cell": {"a": 4.992, "c": 28.923}, "sites": [["Cs", "3a", 0, 0, 0], ["Zn", "6c", 0, 0, 0.1905], ["B", "3b", 0, 0, 0.5], ["O", "9e", 0.2755, 0, 0.5], ["Cl", "6c", 0, 0, 0.2687]], "relaxed_in": "r²SCAN", "starting_structure": "a calculated one from the Open Quantum Materials Database"}, "values": {"electron_frohlich_coupling": 3.14, "electron_polaron_binding_meV": 108, "electron_polaron_mass_m_e": 0.95, "hole_frohlich_coupling": 7.87, "hole_polaron_binding_meV": null, "hole_polaron_mass_m_e": null, "mean_longitudinal_polar_phonon_meV": 33}, "ground_state": {"method": "r²SCAN", "program": "dft", "energy_above_hull_meV_per_atom": 11, "magnetic_order": "none"}, "notes_on_the_results": {"notes": ["ε∞ is 2.42 and ε₀ is 4.76, and 1/ε∞ − 1/ε₀, as a mean over directions, is 0.203. The longitudinal polar modes that screen most lie between 11 and 160 meV. One mean stands for them only roughly.", "Electrons, at Γ: the conductivity mass is 0.49, and α uses ⟨√m⟩² = 0.49. Summed over the polar modes, α is 3.14, and with a mean phonon of 33 meV the length √(ħ/2mω) is 15.4 Å. The polaron is bound by 108 meV, and its mass is 0.95.", "Holes, at a point near k = (0.33, 0.33, 0): the conductivity mass is 2.1, and α uses ⟨√m⟩² = 2.8. Summed over the polar modes, α is 7.87, and with a mean phonon of 31 meV the length √(ħ/2mω) is 6.6 Å. The polaron is bound by 296 meV, and its mass is 340. With the band's anisotropy, the coupling is taken to add to the polaron's mass as α = 10.74 would in a round band. By direction and band, the masses run from about 1.3 to 48 or more, so one mass stands for them only roughly. The polaron's binding and mass count as no value, since so strongly coupled a carrier may well trap itself and hop, which a large polaron's model doesn't describe."]}, "run_times": {"this_property": ["r²SCAN DFPT Γ-point phonons, permittivity and Born charges with their ground state (9 atoms, 49 k-points, further k-points of its own for the field's response): 28 s on 16 vCPUs (Intel Xeon).", "r²SCAN single point with band energies, 2 runs (9 atoms, 49 k-points): 14 s (bands at 1 k-point) and 21 s (bands at 56 k-points) on 4 vCPUs (Intel Xeon).", "r²SCAN single point with band energies (9 atoms, 49 k-points, bands at 197 k-points): 9 s on 16 vCPUs (AMD EPYC).", "Together these used 12 vCPU-minutes."]}}